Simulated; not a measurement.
{"formula": "Cu2Sc2O5", "space_group": "Pna2_1", "property": "vacancy", "of": {"defect": "Sc vacancy", "site": ["Sc", "4a", 0.2105, 0.2831, 0.3901], "ends_as": "Cu on Sc's site, 4.5 Å from a vacancy of Cu", "charge": 0}, "method": {"name": "r²SCAN supercell, relaxed in a fixed cell", "program": "dft", "known_error": "In 25 pure metals the vacancy's energy was 0.3 eV from the measured one on average and up to 1.1 eV off, and five vacancies other than O's in compounds with a gap were 0.2 to 1.1 eV too low; no alloy or metallic compound was checked, and of magnetic compounds only two oxides, whose O vacancies were 0.3 and 0.9 eV too high."}, "notes": ["It is in an antiferromagnetic supercell of 108 atoms that repeats every 9.7 Å.", "In the compound the chemical potential of Sc is at most its element's, and wherever it is lower, the vacancy costs less by as much.", "Only the neutral defect was calculated, though in a crystal with a gap a charged one may cost less.", "An element's sites are numbered in the order in which the structure lists them.", "The remaining notes are on the crystal's structure and ground state.", "r²SCAN can choose the wrong magnetic order, or give one to a crystal that really has none."], "caution": "Some of these results are doubtful; see the notes after them.", "values": {"formation_energy_with_its_atom_put_in_its_element_eV": 10.64, "the_same_with_no_atom_moved_eV": 13.33, "element_as": "hcp Sc (space group P6_3/mmc, ferromagnetic in r²SCAN, unlike the real metal; the moments lower that metal by about 40 meV per Sc atom)", "change_of_net_moment_muB": 1.0}, "structure": {"cell": {"a": 10.438, "b": 3.217, "c": 12.016}, "sites": [["Cu", "4a", 0.0095, 0.1559, 0], ["Cu", "4a", 0.2398, 0.3513, 0.1098], ["Sc", "4a", 0.0397, 0.2828, 0.7202], ["Sc", "4a", 0.2105, 0.2831, 0.3901], ["O", "4a", 0.0682, 0.2161, 0.1546], ["O", "4a", 0.0799, 0.7736, 0.3574], ["O", "4a", 0.1247, 0.2101, 0.5549], ["O", "4a", 0.1703, 0.7855, 0.7523], ["O", "4a", 0.1812, 0.2895, 0.9549]], "relaxed_in": "r²SCAN", "starting_structure": "a measured one from the Crystallography Open Database"}, "ground_state": {"method": "r²SCAN", "program": "dft", "energy_above_hull_meV_per_atom": 40, "magnetic_order": "antiferromagnetic"}, "notes_on_the_results": {"notes": ["Of the sites that DFT relaxed, the cheapest is Sc2.", "Relaxing moves the nearest atoms: 6 O by 0.06 Å inwards on average. One Cu atom moves into the empty site and leaves its own, so the defect is an antisite, 4.5 Å from a vacancy of Cu. The distances that shorten by 0.4 Å or more, to under 3.6 Å, are 1 Cu–O from 3.58 to 1.98 Å, 1 Cu–O from 4.46 to 2.03 Å, 1 Cu–O from 6.27 to 2.04 Å, 1 Cu–O from 5.71 to 2.05 Å, 1 Cu–Sc from 7.07 to 3.17 Å, 1 O–Sc from 3.18 to 2.53 Å and 8 more, which may include new bonds.", "The crystal's gap in r²SCAN is 1.35 eV, and the vacancy leaves 6.0 empty states in it, about 0.5 eV above the valence band.", "Many real oxides, nitrides and halides trap a hole on one or two anions beside a cation's vacancy, and a functional without exact exchange tends to spread it. So such a vacancy's empty levels may lie much deeper in the gap, and nothing here shows that it is a shallow acceptor.", "A learned potential (PET-OMat) gave DFT its first guesses, and found no other low minimum by pushing the atoms around this vacancy. Eight further starting structures for DFT had a new bond between two of the vacancy's anions. Those gave no clearly lower form. The potential also relaxed nearby atoms of other elements into the empty site. Only its lowest result was a further starting structure for DFT, with one Cu moved in from 4.5 Å away, though the nearest Cu lies at 3.0 Å. That led to the lowest form. No run began with a new bond between the anions around the site that the Cu left, which might lower the form with the moved Cu. A form with the site still empty could persist behind a barrier, which wasn't calculated. Such a starting structure might lower another site too. Such a search can miss a still lower form. Also relaxed: Sc2 from the undistorted crystal, 0.48 eV higher (its largest move is O's 0.64 Å and its shortest new contact is Cu–O at 2.67 Å); Sc1 from its first guess, 0.49 eV higher (its largest move is O's 0.67 Å and its shortest new contact is Cu–O at 2.64 Å); Sc2 from its first guess, 0.50 eV higher (its largest move is O's 0.68 Å and its shortest new contact is Cu–O at 2.64 Å); Sc1 from the undistorted crystal, 0.51 eV higher; Sc2 from a starting structure with bonded anions, 2.38 eV higher; Sc1 from a starting structure with bonded anions, 2.43 eV higher; Sc1 from a starting structure with bonded anions, 2.90 eV higher; Sc2 from a starting structure with bonded anions, 2.92 eV higher; Sc1 from a starting structure with bonded anions, 3.16 eV higher; Sc2 from a starting structure with bonded anions, 3.17 eV higher; Sc1 from a starting structure with bonded anions, 3.22 eV higher. Part of that comparison is only on the relaxation's coarser k-points.", "The remaining notes are on the crystal's structure and ground state.", "Without a U, the gap in r²SCAN of a compound with moments on an open d shell can be several times too narrow."]}, "run_times": {"this_property": ["The learned potential PET-OMat, relaxations of a supercell with a vacancy (107 atoms, 2 defect positions): 2.1 min on 16 vCPUs (AMD EPYC).", "r²SCAN relaxation in a fixed cell, 15 runs (4 k-points, spin-polarised): from 2.3 min (107 atoms, 9 steps) to 7.6 min (107 atoms, 10 steps) on 16 vCPUs, summing to 50 min.", "r²SCAN single point, 6 runs (spin-polarised): from 55 s (107 atoms, 4 k-points) to 7.2 min (107 atoms, 3×3×3 k-mesh) on 16 vCPUs, summing to 18 min.", "r²SCAN single point, 4 runs (spin-polarised): from 54 s (36 atoms, 12 k-points) to 19 min (107 atoms, 4 k-points) on 4 vCPUs, summing to 47 min.", "Together these used 22 vCPU-hours.", "Its runs, timed or not, include those on the perfect crystal, but not any shared ones behind its element's energy.", "Besides those, the learned potential PET-OMat, relaxations with an atom of another element moved into the empty site: 26 min on 16 vCPUs (AMD EPYC), for 64 vacancies at once."]}}